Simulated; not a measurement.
{"formula": "Tl2BiP2S7", "space_group": "C2/c", "property": "an insulator's band gap by Slater's half-occupation idea, a semilocal stand-in for GW", "method": {"name": "the DFT-1/2 method, starting from the crystal as relaxed in r²SCAN+rVV10", "program": "VASP 6.6.1; Quantum ESPRESSO 7.5 for the free atoms' tabulated potentials", "run_in": "PBEsol-1/2", "in_general": "Ferreira, Marques and Teles's method (2008) adds to PBEsol the change in an atom's potential on losing half an electron, cut off to give the widest gap. It is self-consistent, without spin–orbit coupling. Against Tran and Blaha's measured gaps (2017), ours average 0.3 eV too wide for 32 semiconductors (at worst 1.0), and too narrow for five wide-gap oxides (0.5), seven wide-gap halides (1.0), and copper(I) oxide and halides (0.9). Quantum ESPRESSO's atomic code gives that change in the potential, and VASP the levels. Our own scripts trim the change, add it to the PAW data, choose the shells and radii, and find the band edges.", "caveats": ["Its base functional and its rule for d shells were kept here partly because the alternatives overshot measured gaps further, and this crystal may have been among those compared."]}, "values": {"band_gap_in_PBEsol-1/2_in_eV": 2.85, "excess_of_the_least_direct_gap_over_the_band_gap_in_PBEsol-1/2_in_eV": 0.09}, "structure": {"cell": {"a": 23.042, "b": 6.69, "c": 18.422, "beta": 121.01}, "sites": [["Tl", "8f", 0.0095, 0.0288, 0.3831], ["Tl", "8f", 0.1799, 0.4966, 0.5258], ["Bi", "8f", 0.1616, 0.4525, 0.7452], ["P", "8f", 0.049, 0.4773, 0.811], ["P", "8f", 0.163, 0.0065, 0.1351], ["S", "8f", 0.0256, 0.48, 0.9006], ["S", "8f", 0.098, 0.2237, 0.8095], ["S", "8f", 0.0986, 0.2301, 0.5842], ["S", "8f", 0.1013, 0.2804, 0.308], ["S", "8f", 0.1051, 0.257, 0.1005], ["S", "8f", 0.218, 0.032, 0.765], ["S", "8f", 0.2288, 0.0124, 0.0911]], "relaxed_in": "r²SCAN+rVV10", "starting_structure": "a measured one from the Crystallography Open Database"}, "notes_on_the_results": {"notes": ["Band gap in PBEsol-1/2, by VASP, on the structure that r²SCAN+rVV10 gave: 2.85 eV, indirect, from a point near k = (0, 0.33, 0) to a point near k = (0.5, 0, −0.5). The least direct gap is 2.94 eV, at Γ. Here k is in the reciprocal axes of the conventional cell.", "In plain PBEsol, the valence top's projection on the atoms' orbitals is 93% S p. Tl 6s held at least a quarter of the top at a later stage, once another shell had been corrected. Half an electron was taken from each of S 3p and Tl 6s.", "The radii were scanned on a coarser k-mesh, where plain PBEsol gives a gap of 1.94 eV. Each shell was scanned with the other kept shells corrected. With S 3p's potential cut off at 1.47, 1.72 and 2.01 Å, the gap is 2.73, 2.85 and 2.75 eV, against 1.93 without it, so 1.73 Å was taken, at the peak of a curve through those. With Tl 6s's potential cut off at 1.31, 1.54 and 1.80 Å, the gap is 2.83, 2.85 and 2.83 eV, against 2.68 without it, so 1.55 Å was taken, at the peak of a curve through those.", "With the correction, the projection is 79% S p at the valence top, and 31% S p, 30% Bi p and 18% P s at the conduction bottom.", "Band gap in r²SCAN+rVV10 itself, by our DFT code in the ground state: 2.29 eV, indirect, from a point near k = (0, 0.33, 0) to a point near k = (0.31, 0, −0.38)."]}, "run_times": {"this_calculation": ["VASP, PBEsol-1/2 ground state and band-edge search, with the coarser runs that choose the correction (48 atoms, 10 k-points): 2.6 h on 16 vCPUs (AMD EPYC)."]}}